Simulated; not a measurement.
{"material": "Zn(0001) on WSi₂(001) (molybdenum disilicide structure)", "family": "metal films on silicides and a germanide", "design": {"metal": "Zn(0001)", "substrate": "WSi2(001)"}, "interface": "Zn(0001) on WSi₂(001) (molybdenum disilicide structure)", "metal_structure": "hcp", "model": "A clean film on a clean face, at 0 K. It is strained to a common cell with at least six of its atoms to a layer, and never to a smaller one or a multiple of that, even where the two lattices match, so it usually meets the face at many different sites. The work of adhesion is the work to part them, or twice the metal's surface energy if that is less. The contact angle follows from it by the Young–Dupré equation.", "method": "r²SCAN+rVV10 with PAW at 450 eV, in the DFT code. The learned potential PET-MAD searched for the face's reconstruction and the film's placing, and DFT relaxed the lowest that it found, with the ceramic's lower half held and the film's outer layers rigid. There is no dipole correction. Each material's crystal and surface energy, and an insulator's band edges, were calculated once beforehand, and aren't among this design's timed runs.", "check_against_measurements": {"summary": "No measurement of wetting was found for these crystals, so the values are unchecked. On insulating oxides and halides, the same method's changes were 0.73 J/m² off, against 0.84 for predicting none.", "properties": {}}, "work_of_adhesion_J_per_m2": 1.15, "work_to_part_J_per_m2": 1.96, "work_to_part_before_sides_relax_J_per_m2": 2.52, "work_to_part_by_PET_MAD_J_per_m2": 1.37, "contact_angle_degrees": 0, "metal_surface_energy_J_per_m2": 0.58, "ceramic_surface_energy_mean_of_both_faces_J_per_m2": 2.97, "first_layer_above_highest_ceramic_atom_angstrom": 2.06, "first_layer_to_nearest_ceramic_atom": {"Zn–Si": {"least_angstrom": 2.46, "mean_angstrom": 2.56}, "Zn–W": {"least_angstrom": 2.82, "mean_angstrom": 3.59}}, "in_the_top_angstrom_of_a_cell_of_the_bare_face": "1 Si", "area_angstrom2": 82.2, "film_principal_strains": [-0.0001, -0.0104], "angle_as_laid_between_film_shortest_in_plane_bond_and_face_shortest_repeat_degrees": 15.3, "k_mesh": [6, 2, 1], "crystals": ["WSi₂ is indexed in I4/mmm, with a = 3.205 Å, c = 7.796 Å, as DFT relaxed it. It started from the Crystallography Open Database's entry 1532195, which PET-MAD relaxed first."], "structure_relaxed_by_PET_MAD": {"cell_angstrom": [[3.205, 3.205, 0.0], [-12.822, 12.822, 0.0], [0.0, 0.0, 30.91]], "elements": ["Si", "Si", "Si", "Si", "Si", "Si", "Si", "Si", "W", "W", "W", "W", "W", "W", "W", "W", "Si", "Si", "Si", "Si", "Si", "Si", "Si", "Si", "Si", "Si", "Si", "Si", "Si", "Si", "Si", "Si", "W", "W", "W", "W", "W", "W", "W", "W", "Si", "Si", "Si", "Si", "Si", "Si", "Si", "Si", "Si", "Si", "Si", "Si", "Si", "Si", "Si", "Si", "W", "W", "W", "W", "W", "W", "W", "W", "Si", "Si", "Si", "Si", "Si", "Si", "Si", "Si", "Zn", "Zn", "Zn", "Zn", "Zn", "Zn", "Zn", "Zn", "Zn", "Zn", "Zn", "Zn", "Zn", "Zn", "Zn", "Zn", "Zn", "Zn", "Zn", "Zn", "Zn", "Zn", "Zn", "Zn", "Zn", "Zn", "Zn", "Zn", "Zn", "Zn", "Zn", "Zn", "Zn", "Zn", "Zn", "Zn", "Zn", "Zn", "Zn", "Zn", "Zn", "Zn", "Zn", "Zn", "Zn", "Zn", "Zn", "Zn", "Zn", "Zn", "Zn", "Zn", "Zn", "Zn", "Zn", "Zn"], "positions_angstrom": [[-8.014, 11.219, 5.5], [-8.014, 14.424, 5.5], [-4.808, 8.013, 5.5], [-4.808, 11.219, 5.5], [-1.603, 4.808, 5.5], [-1.603, 8.013, 5.5], [1.602, 1.603, 5.5], [1.602, 4.808, 5.5], [-9.616, 9.616, 6.761], [-9.616, 12.822, 6.761], [-6.411, 6.411, 6.761], [-6.411, 9.616, 6.761], [-3.206, 3.206, 6.761], [-3.206, 6.411, 6.761], [-0.0, 0.0, 6.761], [-0.0, 3.206, 6.761], [-8.014, 11.219, 8.028], [-11.219, 11.219, 8.028], [-4.808, 8.014, 8.028], [-8.014, 8.014, 8.028], [-1.603, 4.808, 8.028], [-4.808, 4.808, 8.028], [1.603, 1.603, 8.028], [-1.603, 1.603, 8.028], [-9.616, 9.616, 9.328], [-9.616, 12.822, 9.328], [-6.411, 6.411, 9.328], [-6.411, 9.616, 9.328], [-3.205, 3.206, 9.328], [-3.205, 6.411, 9.328], [0.0, 0.0, 9.328], [0.0, 3.206, 9.328], [-8.014, 11.219, 10.631], [-11.219, 11.219, 10.631], [-4.808, 8.014, 10.631], [-8.014, 8.014, 10.631], [-1.603, 4.808, 10.631], [-4.808, 4.808, 10.631], [1.603, 1.603, 10.631], [-1.603, 1.603, 10.631], [-9.613, 9.615, 11.92], [-9.614, 12.821, 11.926], [-6.41, 6.412, 11.925], [-6.41, 9.618, 11.92], [-3.203, 3.205, 11.929], [-3.203, 6.41, 11.92], [0.001, 0.001, 11.921], [0.002, 3.205, 11.929], [-8.005, 11.213, 13.246], [-8.007, 14.42, 13.243], [-4.81, 8.017, 13.243], [-4.811, 11.224, 13.246], [-1.6, 4.805, 13.265], [-1.599, 8.01, 13.246], [1.603, 1.602, 13.248], [1.604, 4.808, 13.266], [-6.404, 12.817, 14.512], [-9.609, 12.815, 14.492], [-3.212, 9.622, 14.492], [-6.414, 9.622, 14.512], [-0.006, 6.415, 14.541], [-3.21, 6.415, 14.505], [3.21, 3.199, 14.506], [0.006, 3.2, 14.542], [-8.02, 11.235, 15.822], [-8.002, 14.42, 15.806], [-4.809, 8.02, 15.806], [-4.79, 11.205, 15.823], [-1.606, 4.812, 15.837], [-1.645, 8.06, 15.812], [1.65, 1.554, 15.814], [1.613, 4.805, 15.838], [-6.264, 12.698, 17.386], [-3.335, 12.95, 17.384], [-7.977, 14.368, 18.35], [-5.291, 14.931, 18.347], [-9.674, 16.069, 17.391], [-7.387, 16.96, 18.351], [-11.416, 17.883, 18.46], [-9.318, 18.982, 17.411], [-13.112, 19.483, 17.406], [-11.024, 20.594, 18.463], [-15.066, 21.451, 18.351], [-12.778, 22.38, 17.388], [-17.15, 23.554, 18.367], [-14.474, 24.088, 18.349], [-6.385, 13.885, 20.492], [-3.868, 14.585, 20.656], [-8.24, 15.768, 20.629], [-5.702, 16.446, 20.568], [-10.042, 17.563, 20.679], [-7.549, 18.283, 20.704], [-11.912, 19.41, 20.642], [-9.375, 20.066, 20.542], [-13.707, 21.234, 20.694], [-11.218, 21.952, 20.684], [-15.549, 23.08, 20.528], [-13.02, 23.744, 20.604], [-4.585, 12.097, 20.696], [-14.896, 25.604, 20.554], [-6.018, 12.469, 23.039], [-3.5, 13.156, 23.039], [-7.85, 14.301, 23.039], [-5.331, 14.988, 23.039], [-9.681, 16.132, 23.039], [-7.163, 16.819, 23.039], [-11.513, 17.964, 23.039], [-8.994, 18.651, 23.039], [-13.345, 19.796, 23.039], [-10.826, 20.483, 23.039], [-15.176, 21.627, 23.039], [-12.658, 22.314, 23.039], [-17.008, 23.459, 23.039], [-14.49, 24.146, 23.039], [-6.4, 13.919, 25.41], [-3.881, 14.606, 25.41], [-8.231, 15.751, 25.41], [-5.713, 16.438, 25.41], [-10.063, 17.582, 25.41], [-7.544, 18.269, 25.41], [-11.895, 19.414, 25.41], [-9.376, 20.101, 25.41], [-13.726, 21.246, 25.41], [-11.208, 21.933, 25.41], [-15.558, 23.078, 25.41], [-13.039, 23.764, 25.41], [-4.568, 12.088, 25.41], [-14.871, 25.596, 25.41]]}, "structure_relaxed_by_DFT": {"cell_angstrom": [[3.205, 3.205, 0.0], [-12.822, 12.822, 0.0], [0.0, 0.0, 30.91]], "elements": ["Si", "Si", "Si", "Si", "Si", "Si", "Si", "Si", "W", "W", "W", "W", "W", "W", "W", "W", "Si", "Si", "Si", "Si", "Si", "Si", "Si", "Si", "Si", "Si", "Si", "Si", "Si", "Si", "Si", "Si", "W", "W", "W", "W", "W", "W", "W", "W", "Si", "Si", "Si", "Si", "Si", "Si", "Si", "Si", "Si", "Si", "Si", "Si", "Si", "Si", "Si", "Si", "W", "W", "W", "W", "W", "W", "W", "W", "Si", "Si", "Si", "Si", "Si", "Si", "Si", "Si", "Zn", "Zn", "Zn", "Zn", "Zn", "Zn", "Zn", "Zn", "Zn", "Zn", "Zn", "Zn", "Zn", "Zn", "Zn", "Zn", "Zn", "Zn", "Zn", "Zn", "Zn", "Zn", "Zn", "Zn", "Zn", "Zn", "Zn", "Zn", "Zn", "Zn", "Zn", "Zn", "Zn", "Zn", "Zn", "Zn", "Zn", "Zn", "Zn", "Zn", "Zn", "Zn", "Zn", "Zn", "Zn", "Zn", "Zn", "Zn", "Zn", "Zn", "Zn", "Zn", "Zn", "Zn", "Zn", "Zn"], "positions_angstrom": [[-8.014, 11.219, 5.5], [-8.014, 14.424, 5.5], [-4.808, 8.013, 5.5], [-4.808, 11.219, 5.5], [-1.603, 4.808, 5.5], [-1.603, 8.013, 5.5], [1.602, 1.603, 5.5], [1.602, 4.808, 5.5], [-9.616, 9.616, 6.761], [-9.616, 12.822, 6.761], [-6.411, 6.411, 6.761], [-6.411, 9.616, 6.761], [-3.206, 3.206, 6.761], [-3.206, 6.411, 6.761], [-0.0, 0.0, 6.761], [-0.0, 3.206, 6.761], [-8.014, 11.219, 8.028], [-11.219, 11.219, 8.028], [-4.808, 8.014, 8.028], [-8.014, 8.014, 8.028], [-1.603, 4.808, 8.028], [-4.808, 4.808, 8.028], [1.603, 1.603, 8.028], [-1.603, 1.603, 8.028], [-9.616, 9.616, 9.328], [-9.616, 12.822, 9.328], [-6.411, 6.411, 9.328], [-6.411, 9.616, 9.328], [-3.205, 3.206, 9.328], [-3.205, 6.411, 9.328], [0.0, 0.0, 9.328], [0.0, 3.206, 9.328], [-8.014, 11.219, 10.631], [-11.219, 11.219, 10.631], [-4.808, 8.014, 10.631], [-8.014, 8.014, 10.631], [-1.603, 4.808, 10.631], [-4.808, 4.808, 10.631], [1.603, 1.603, 10.631], [-1.603, 1.603, 10.631], [-9.616, 9.615, 11.93], [-9.615, 12.821, 11.937], [-6.411, 6.411, 11.937], [-6.411, 9.615, 11.93], [-3.206, 3.205, 11.939], [-3.206, 6.41, 11.931], [-0.0, -0.001, 11.931], [0.001, 3.203, 11.939], [-8.01, 11.214, 13.238], [-8.008, 14.422, 13.237], [-4.808, 8.017, 13.237], [-4.811, 11.221, 13.239], [-1.601, 4.806, 13.254], [-1.606, 8.014, 13.24], [1.605, 1.598, 13.24], [1.602, 4.808, 13.254], [-6.402, 12.81, 14.524], [-9.606, 12.813, 14.497], [-3.211, 9.625, 14.497], [-6.42, 9.623, 14.523], [-0.014, 6.421, 14.547], [-3.212, 6.412, 14.513], [3.21, 3.195, 14.513], [0.013, 3.188, 14.548], [-8.027, 11.232, 15.814], [-8.002, 14.426, 15.808], [-4.803, 8.022, 15.808], [-4.792, 11.202, 15.814], [-1.603, 4.811, 15.821], [-1.657, 8.061, 15.801], [1.654, 1.543, 15.802], [1.61, 4.804, 15.821], [-6.262, 12.694, 17.366], [-3.326, 12.961, 17.367], [-7.96, 14.364, 18.275], [-5.35, 14.972, 18.232], [-9.667, 16.087, 17.378], [-7.309, 16.909, 18.198], [-11.455, 17.844, 18.369], [-9.361, 18.966, 17.352], [-13.063, 19.486, 17.348], [-10.975, 20.597, 18.37], [-15.115, 21.514, 18.206], [-12.751, 22.381, 17.373], [-17.076, 23.489, 18.233], [-14.468, 24.083, 18.269], [-6.391, 13.909, 20.392], [-3.864, 14.607, 20.42], [-8.252, 15.802, 20.432], [-5.714, 16.461, 20.471], [-10.034, 17.59, 20.472], [-7.55, 18.321, 20.457], [-11.94, 19.428, 20.435], [-9.39, 20.087, 20.472], [-13.703, 21.263, 20.462], [-11.23, 21.986, 20.49], [-15.565, 23.093, 20.438], [-13.022, 23.763, 20.425], [-4.59, 12.126, 20.451], [-14.909, 25.626, 20.399], [-6.023, 12.488, 22.783], [-3.504, 13.174, 22.783], [-7.855, 14.319, 22.783], [-5.336, 15.006, 22.783], [-9.686, 16.151, 22.783], [-7.168, 16.838, 22.783], [-11.518, 17.982, 22.783], [-9.0, 18.669, 22.783], [-13.35, 19.814, 22.783], [-10.831, 20.501, 22.783], [-15.181, 21.646, 22.783], [-12.663, 22.333, 22.783], [-17.013, 23.478, 22.783], [-14.494, 24.164, 22.783], [-6.405, 13.938, 25.153], [-3.886, 14.624, 25.153], [-8.236, 15.769, 25.153], [-5.718, 16.456, 25.153], [-10.068, 17.601, 25.153], [-7.549, 18.288, 25.153], [-11.9, 19.432, 25.153], [-9.381, 20.119, 25.153], [-13.731, 21.264, 25.153], [-11.213, 21.951, 25.153], [-15.563, 23.096, 25.153], [-13.044, 23.783, 25.153], [-4.573, 12.106, 25.153], [-14.876, 25.614, 25.153]]}, "work_of_adhesion_is_capped": "The calculated work to part is larger than the metal's own work of cohesion, so the work of adhesion is the latter. The work to part is the interface's, and a margin of under about 0.1 J/m² doesn't settle which would break first.", "run_times": ["search of a film's placings with PET-MAD (128 atoms): 128 s on 16 vCPUs (AMD EPYC).", "r²SCAN+rVV10 relaxation of a slab, 5 runs (56 to 128 atoms): 80 to 1,405 s each on 16 vCPUs (AMD EPYC, Intel Xeon)."]}